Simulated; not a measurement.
{"formula": "LaNiSb", "space_group": "P6_3mc", "property": "Mössbauer parameters", "of": {"nucleus": "121Sb"}, "method": {"name": "r²SCAN", "program": "dft", "known_error": "In our tests its isomer shifts missed 16 measured ones by 0.5 mm/s on average, and its quadrupole couplings missed 83 measured ones of various elements, three of them Sb's, by 10% in the median."}, "notes": ["The parameters are for atoms at rest. Velocities are for the γ ray of 37.13 keV. The coupling is eQVzz, for the ground level's tabulated quadrupole moment Q of −543 mb (Stone, IAEA, INDC(NDS)-0833, 2021).", "The isomer shift is against InSb, from the density at the nucleus by a straight line that is fitted to the measured shifts of 16 sites. In our tests that line put InSb itself at +0.47 mm/s, and not at zero. How well it ranks similar crystals hasn't been tested.", "Spin–orbit coupling is left out, which can move the gradients at and beside Sb. In our tests it moved some heavy elements' by next to nothing, and Bi's in Bi₂Se₃ by over half."], "structure": {"cell": {"a": 4.398, "c": 8.531}, "sites": [["La", "2a", 0, 0, 0], ["Ni", "2b", "1/3", "2/3", 0.2416], ["Sb", "2b", "1/3", "2/3", 0.7507]], "relaxed_in": "r²SCAN", "starting_structure": "a calculated one from the Alexandria database"}, "values": {"sites": {"Sb": {"isomer_shift_mm_per_s": 2.17, "quadrupole_coupling_mm_per_s": 1.95, "Vzz_1e21_V_per_m2": -4.44, "asymmetry": 0, "Vzz_axis": "along c"}}}, "ground_state": {"method": "r²SCAN", "program": "dft", "energy_above_hull_meV_per_atom": 54, "magnetic_order": "none"}, "notes_on_the_results": {"notes": ["By Löwdin's projections, Sb's valence shell holds 1.50 s and 3.90 p electrons, of which the p orbital along the axis of Vzz holds 1.35 electrons, and the two across it 1.27 each on average. These counts move charge from anions to cations, so they compare only between sites with like neighbours, and to about 0.03 electron. In our tests an imbalance of under 0.2 electron followed the gradient poorly. In a few test crystals an s electron was worth about −19 mm/s of shift, and a p electron +1."]}, "run_times": {"this_property": ["r²SCAN single point with electric field gradients (6 atoms, 3,610 k-points): 18 s on 16 vCPUs (AMD EPYC).", "r²SCAN single point with electric field gradients (6 atoms, 1,800 k-points): 35 s on 4 vCPUs (AMD EPYC).", "r²SCAN single point (6 atoms, 726 k-points): 25 s on 4 vCPUs (AMD EPYC).", "Together these used 8.8 vCPU-minutes."]}}